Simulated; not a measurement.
{"formula": "CuMgPu2O8", "space_group": "Cmmm", "property": "relaxed structure and formation energy", "method": {"name": "r²SCAN+U (U = 1 eV on Pu)", "program": "dft", "known_error": "On 18 oxides and halides of Np and Pu in our tests, each left out of the fit of its elements' energies, it missed measured formation enthalpies by 0.04 eV per atom on average, but, partly against estimated enthalpies, it put some halides 0.05 to 0.27 too low."}, "notes": ["A learned potential took the relaxation's first steps, and DFT finished it. No distortion of lower symmetry was looked for, except any that an order of spins or orbitals brings, so the crystal may be unstable against one.", "The values with spin–orbit coupling rest on a further run, with no atom moved and the spins started along c. All the others leave it out.", "The hull is built from a list of measured and predicted phases of these elements, in the same method. Most of those were relaxed by a learned potential and then loosely by DFT, which in a few left the potential's cell as it was.", "The energies of the metals with a U, and of O₂, F₂ and Cl₂, each have a shift that is fitted to measured formation enthalpies.", "The density takes Pu's mass number as 244.", "A label such as O1 counts that element's sites, in the structure's order.", "The formation energy is relative to fcc Cu, hcp Mg, Pu's fitted energy and O₂'s fitted energy.", "Our list of phases has no other structure of this formula, so none was compared.", "The moments on plutonium are the spins alone, without the orbital moment, which opposes the spin and is usually as large or larger. The real moments on plutonium, and their order, may be quite different, or they may vanish.", "Plutonium has no stable isotope, so this crystal is radioactive.", "Its gap is called direct or indirect in the zone of the magnetic cell, which is twice as large as the crystal's primitive cell and folds its bands.", "The formation energy isn't corrected for spin–orbit coupling.", "r²SCAN+U can choose the wrong magnetic order, or give one to a crystal that really has none."], "caution": "Some of these results are doubtful; see the notes after them.", "values": {"formation_energy_eV_per_atom": -2.34, "energy_above_hull_meV_per_atom": 121, "band_gap_eV": 1.09, "gap_is_direct": false, "least_direct_gap_eV": 1.14, "density_g_per_cm3": 8.03, "volume_Å3_per_atom": 12.13, "magnetic_order": "antiferromagnetic", "kind_of_order_is_decided_in_this_method": true, "net_moment_μB_per_formula_unit": 0.0, "band_gap_with_spin_orbit_eV": 1.01, "dimensions_of_bonding": 3, "is_polar": false, "nearest_neighbours_Å": {"Cu–O": 1.89, "Pu–O": 1.89, "Mg–O": 1.96}, "neighbours": {"Cu": "6 O (2 at 1.89 and 4 at 2.22 Å, the nearest two 180° apart) [CuO₆ octahedron, uneven bonds, angles 75 to 105°]", "Mg": "6 O (2 at 1.96 and 4 at 2.19 Å) [MgO₆ octahedron, uneven bonds, angles 76 to 104°]", "Pu": "6 O (2 at 1.89, 2 at 2.15 and 2 at 2.20 Å, the nearest two 179° apart) [PuO₆ octahedron, uneven bonds, angles 72 to 106°]", "O1": "1 Cu at 1.89 Å and 2 Pu at 2.20 Å", "O2": "1 Mg at 1.96 Å and 2 Pu at 2.15 Å", "O3": "1 Pu at 1.89 Å, 1 Mg at 2.19 Å and 1 Cu at 2.22 Å"}, "shortest_distances_of_other_pairs_Å": {"Pu–Pu": 3.47, "Cu–Mg": 3.48, "Mg–Pu": 3.67, "Cu–Pu": 3.67}, "lowest_mixture_of_other_formulas": [{"formula": "PuO2", "space_group": "Fm-3m", "share_of_atoms": 0.5, "formation_energy_eV_per_atom": -3.613, "structure_is_from": "the Materials Project"}, {"formula": "Cu3O4", "space_group": "P2_1/c", "share_of_atoms": 0.194, "formation_energy_eV_per_atom": -0.753, "structure_is_by_analogy": true}, {"formula": "MgO", "space_group": "Fm-3m", "share_of_atoms": 0.167, "formation_energy_eV_per_atom": -3.047, "structure_is_from": "the Materials Project"}, {"formula": "O2", "share_of_atoms": 0.139}], "energy_above_that_mixture_meV_per_atom": 121}, "structure": {"cell": {"a": 6.47, "b": 6.458, "c": 6.966}, "sites": [["Cu", "2a", 0, 0, 0], ["Mg", "2d", 0, 0, 0.5], ["Pu", "4l", 0, 0.5, 0.2507], ["O", "4i", 0, 0.2934, 0], ["O", "4j", 0, 0.3032, 0.5], ["O", "8o", 0.208, 0, 0.2528]], "relaxed_in": "r²SCAN+U (U = 1 eV on Pu)", "before_relaxation": {"source": "a calculated one from the Alexandria database", "space_group": "Cmmm", "cell": {"a": 6.59, "b": 6.59, "c": 6.894}, "sites": [["Cu", "2a", 0, 0, 0], ["Mg", "2d", 0, 0, 0.5], ["Pu", "4l", 0, 0.5, 0.2497], ["O", "4i", 0, 0.3004, 0], ["O", "4j", 0, 0.306, 0.5], ["O", "8o", 0.2084, 0, 0.2543]]}}, "notes_on_the_results": {"notes": ["Through its 6 O, Cu shares edges with 2 Mg, and corners with 8 Pu. Through its 6 O, Mg shares edges with 2 Cu, and corners with 8 Pu. Through its 6 O, Pu shares edges with 2 Pu, and corners with 4 Cu and 4 Mg.", "An order of the f orbitals strains the crystal by up to 0.9% and shifts atoms by up to 0.08 Å, which is averaged out in the structure that is given.", "Occupations of the f shells' natural orbitals, out of 1 for each spin, with U = 1 eV on Pu: Pu, majority 0.99, 0.96, 0.60, 0.36, 0.33, 0.24, 0.17 and minority 0.42, 0.24, 0.20, 0.15, 0.11, 0.07, 0.01. These 5f orbitals are found without spin–orbit coupling, which would mix them, so the real states are combinations of them.", "The electrons with a U may settle in several states, and this is the lowest that a search found in this cell. The orbitals with a U have less symmetry than the starting structure, and the atoms were free to follow.", "The crystal has moments on Cu, which has no U, and in our tests on such compounds the gap in r²SCAN+U was typically a third of HSE06's."]}, "run_times": {"relaxation_and_ground_state": ["The learned potential PET-OMat, first guess at the structure, which DFT may not use (12 atoms): 7 s on 4 vCPUs (Intel Xeon).", "r²SCAN+U single point, 19 runs: from 44 s (12 atoms, 150 k-points, spin-polarised, light settings) to 5.4 min (12 atoms, 72 k-points, spin-polarised) on 4 vCPUs (Intel Xeon), summing to 27 min.", "r²SCAN+U single point, 16 runs (spin-polarised): from 16 s (24 atoms, 80 k-points, light settings) to 61 s (24 atoms, 75 k-points, light settings) on 16 vCPUs, summing to 8.5 min.", "r²SCAN+U search for the lowest filling of the orbitals, 3 runs (spin-polarised, light settings): from 47 s (12 atoms, 24 k-points) to 4.1 min (12 atoms, 32 k-points) on 4 vCPUs (Intel Xeon), summing to 5.8 min.", "r²SCAN+U relaxation, 7 runs (spin-polarised): from 57 s (12 atoms, 240 k-points, 2 steps) to 3.7 min (24 atoms, 36 k-points, 11 steps) on 16 vCPUs (Intel Xeon), summing to 12 min.", "r²SCAN+U single point with band energies, 4 runs (24 atoms, spin-polarised): from 24 s (3×3×3 k-mesh, bands at 17 k-points) to 1.8 min (128 k-points, bands at 97 k-points) on 16 vCPUs (Intel Xeon), summing to 4.1 min.", "r²SCAN+U+SOC single point with band energies (24 atoms, 3×3×3 k-mesh, bands at 17 k-points): 3.7 min on 16 vCPUs (Intel Xeon).", "Together these used 9.7 vCPU-hours."]}}